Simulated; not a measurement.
{"formula": "NaAg2InF6", "space_group": "P2_1/c", "property": "band gap", "method": {"name": "HSE06, without phonons or spin–orbit coupling, but for the values that name the coupling", "program": "dft", "known_error": "In our tests on 80 compounds of Cu or Ag, HSE06 missed the measured gap by 0.35 eV on average, and was usually too narrow."}, "notes": ["Coordinates of k are in the reciprocal axes of the conventional cell."], "structure": {"cell": {"a": 5.775, "b": 5.942, "c": 9.993, "beta": 124.56}, "sites": [["Na", "2a", 0, 0, 0], ["Ag", "4e", 0.2275, 0.0552, 0.747], ["In", "2d", 0.5, 0, 0.5], ["F", "4e", 0.1575, 0.1925, 0.4468], ["F", "4e", 0.2464, 0.7151, 0.433], ["F", "4e", 0.3753, 0.0471, 0.2609]], "relaxed_in": "r²SCAN", "starting_structure": "a calculated one from the Alexandria database"}, "values": {"band_gap_eV": 3.62, "gap_type": "indirect", "valence_top_at": "zone-boundary point k = (0.5, 0, 0)", "conduction_bottom_at": "Γ", "least_direct_gap_eV": 3.72, "least_direct_gap_at": "Γ", "band_gap_with_spin_orbit_eV": 3.53}, "ground_state": {"method": "r²SCAN", "program": "dft", "energy_above_hull_meV_per_atom": 0, "band_gap_eV": 2.12, "magnetic_order": "none"}, "notes_on_the_results": {"notes": ["The gap with spin–orbit coupling is HSE06's, less the 0.09 eV that the coupling takes from the gap in r²SCAN on this structure."]}, "run_times": {"this_property": ["HSE06 single point with band energies (20 atoms, 36 k-points, bands at 6 k-points): 41 s on 16 vCPUs (Intel Xeon).", "r²SCAN+SOC single point with band energies (20 atoms, 36 k-points, with a search for the band edges over many further k-points): 16 s on 16 vCPUs (Intel Xeon).", "Together these used 15 vCPU-minutes.", "Of these, the runs added for a study of the band edges with spin–orbit coupling (methods run: r²SCAN+SOC) used 4.3 vCPU-minutes.", "A calculation may also rest on runs that weren't added for it."]}}